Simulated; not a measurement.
{"formula": "Na2CaI2Br2", "space_group": "C2/m", "property": "refractive index and optical absorption", "method": {"name": "r²SCAN with spin–orbit coupling, by independent particles, with the shift that would give HSE06's gap without the coupling, and without excitons, local fields or phonons", "program": "dft", "known_error": "In our tests it missed 15 measured gaps of compounds of Tl, Pb or Bi by 0.4 eV on average, mostly too low, and eight refractive indices were 4% too high."}, "notes": ["Each transition is smeared by 0.1 eV, which limits how well an onset is placed.", "The onsets rest on HSE06's gap, which is too narrow in such halides, and leave out excitons, which lower a real edge and so take back part of that error. In our tests on five, that gap lay from 1.5 eV under the measured edge of absorption to 0.3 above it.", "The remaining notes are on the crystal's structure and ground state.", "The gap of a halide in r²SCAN+rVV10 is typically 25 to 35% too narrow, by our tests.", "With spin–orbit coupling a gap in r²SCAN+rVV10 is usually too narrow, so it needn't be nearer the real one than the gap without."], "structure": {"cell": {"a": 15.323, "b": 4.287, "c": 7.672, "beta": 114.38}, "sites": [["Na", "4i", 0.2747, 0, 0.2789], ["Ca", "2a", 0, 0, 0], ["I", "4i", 0.1129, 0, 0.4318], ["Br", "4i", 0.3681, 0, 0.0098]], "relaxed_in": "r²SCAN+rVV10", "starting_structure": "a calculated one from the Alexandria database"}, "values": {"refractive_index_at_long_wavelengths": 1.81, "electronic_permittivity": 3.28, "refractive_index_at_589_nm": 1.86, "refractive_index_at_589_nm_by_polarisation": {"along b": 1.83, "at 12° from a": 1.83, "at 36° from c": 1.9}, "birefringence_at_long_wavelengths": 0.058, "birefringence_at_589_nm": 0.068, "abbe_number": 26, "onset_of_direct_absorption_at_1_per_μm_eV": 4.43, "onset_above_band_gap_eV": 0.42, "onset_of_direct_absorption_at_10_per_μm_eV": 5.15, "direct_absorption_at_589_nm_per_μm": 0, "efficiency_of_an_ideal_solar_cell_0.5_μm_thick_by_direct_absorption_percent": 0.0}, "ground_state": {"method": "r²SCAN+rVV10", "program": "dft", "energy_above_hull_meV_per_atom": 57, "magnetic_order": "none"}, "notes_on_the_results": {"notes": ["Every transition is moved up by 0.43 eV, which without the coupling would make the least direct gap 4.33 eV, as in HSE06. The coupling narrows r²SCAN's least direct gap by 0.25 eV, to 3.66 eV, which the shift makes 4.08 eV. It narrows r²SCAN's band gap by 0.20 eV, and the same change turns the 4.21 eV in HSE06 into 4.01 eV.", "Direct absorption that is under 1 per μm, but can still matter in a thick piece, begins at the least direct gap of 4.08 eV.", "Some polarisation reaches 1 per μm at 4.19 eV, and at 4.60 eV all of them do, a spread of 0.42 eV. The first polarisation lies at 20° from a and the last at 53° from c, 82° apart.", "Up to 11 eV, the mean ε₂, smoothed by 0.1 eV, has a peak of 5.4 at 8.1 eV.", "Without the coupling, by the same functional and shift, absorption would reach 1 per μm at 4.53 eV, which is 0.32 eV above its band gap of 4.21 eV; the spread between polarisations would be 0.56 eV; the index at 589 nm would be 1.85; the Abbe number would be 27.1; a film's efficiency would be 0.0%."]}, "run_times": {"this_property": ["r²SCAN single point, 2 runs (7 atoms): 10 s (48 k-points) and 16 s (200 k-points) on 4 vCPUs (Intel Xeon).", "r²SCAN single point with band energies, 3 runs (7 atoms, 48 k-points): from 12 s (bands at 26 k-points) to 27 s (bands at 92 k-points) on 4 vCPUs (Intel Xeon), summing to 51 s.", "HSE06 single point with band energies (7 atoms, 36 k-points, bands at 5 k-points): 18 s on 16 vCPUs (Intel Xeon).", "r²SCAN+SOC single point with band energies (7 atoms, 48 k-points, with a search for the band edges over many further k-points): 7 s on 16 vCPUs (AMD EPYC).", "r²SCAN+SOC single point with independent-particle optics (7 atoms, 80 k-points, 2,160-point k-mesh for the optics, 168 bands): 10 min on 16 vCPUs (Intel Xeon).", "r²SCAN single point with independent-particle optics (7 atoms, 80 k-points, 2,160-point k-mesh for the optics, 84 bands): 36 s on 16 vCPUs (AMD EPYC).", "r²SCAN single point with independent-particle optics (7 atoms, 80 k-points, 84 bands, k·p interpolation between the k-points): 71 s on 4 vCPUs (Intel Xeon).", "Together these used 3.2 vCPU-hours."]}}